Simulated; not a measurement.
{"subject": "Diffusion of one Au adatom on Al(111)", "series": ["Adatoms on Al(111), in which the adatom changes", "Au adatoms on metals' close-packed faces, in which the substrate's metal changes"], "substrate": "The cell has Al₆₄ and one adatom, in 11.28 × 11.28 Å at 60°, and is 22.4 Å high. It was cut from the fcc crystal (a = 3.990 Å in r²SCAN+rVV10), with close-packed rows along x, and its lowest 32 atoms are held. The clean slab was relaxed in each semilocal method, also from one random shake, which found nothing lower by over 0.02 eV. No other reconstruction was tried, whatever the real face does.", "method": {"r²SCAN+rVV10": "Plane-wave PAW in the DFT code, with a cutoff of 450 eV (the middle of a smooth one), 3 × 3 k-points centred on Γ, Gaussian smearing of 0.15 eV extrapolated to zero, and a dipole correction. Sites and saddles were run without spin, unless a test of each found a lower magnetic state. Each site and saddle is converged to 0.03 eV/Å on DFT's own forces, and each saddle's DFT curvature along its path is negative or nearly zero, unless a doubt says otherwise. Forces had an SCF tolerance of 1e-6 eV an atom, which is looser than the default. Each energy had the default, and the program's search for lower electronic states.", "PBEsol": "Converged in the same way at its own lattice constant (+0.6%), with a cutoff of 420 eV. Its points began at r²SCAN+rVV10's, and it had no search of its own for other sites or paths.", "RPBE": "Converged in the same way at its own lattice constant (+1.9%), with a cutoff of 420 eV. Its points began at r²SCAN+rVV10's, and it had no search of its own for other sites or paths.", "search": "The learned potential PET-MAD-S v1.6.0 and then PET-OMAD-S v1.0.0, corrected to this case's 22 r²SCAN+rVV10 points, proposed the structures. From 6 unlike places it found 2 sites and traced 2 paths between sites, and 4 exchanges with one surface atom, of which DFT followed the lowest if it came within about 0.6 eV of the hops. Every energy here is DFT's, but which sites a saddle joins, and the stability of each point in other directions, rest on that corrected potential.", "left_out": "The energies have no zero-point or thermal part, and no spin–orbit coupling. The cell is neutral, and the surface has no defects but those named."}, "known_errors": ["Against 87 measured barriers on flat faces, mostly of metals, r²SCAN+rVV10's median error is 26% (0.08 eV), more often too high than too low, which misses our mark of 20%. Between cases that share an adatom or a substrate and differ by over 0.1 eV, it has the right order in 169 of 186 pairs, with a mean error of 47% of the mean difference. The measurements have errors too, and those of different laboratories sometimes differ severalfold. On the 67 that all three have, the median errors are 25% in r²SCAN+rVV10, 26% in PBEsol and 19% in RPBE.", "Against 26 measured adsorption energies of metal atoms, nearly all on metals, r²SCAN+rVV10's median error is 26% (0.53 eV; always guessing the measured median gives 15%), and it binds too strongly in 21. That misses our mark of 10%.", "A harder search from other starts, begun on another potential, was made for 24 random cases of this sort. It changed none of 31 barriers by over 0.03 eV, and 2 more had a value in only one of the searches. Rearranged structures are only met by chance, and it met one over 0.1 eV below the usual search's lowest in 1 of those cases. In one its lowest site was 1.6 eV (20%) higher.", "In 15 random cases on flat metals, two more layers with a finer k-mesh and more vacuum changed barriers by a mean of 0.01 eV (2% of their mean size) and at most 0.03 eV, and adsorption energies by a mean of 0.04 eV (1% or less of their mean size) and at most 0.14 eV. In 1 case the larger cell gave no barrier. In one more the two cells' lowest sites were unlike structures, 2.8 eV apart.", "In 11 random cases on flat metals, a wider cell changed barriers by a mean of 0.01 eV (3% of their mean size) and at most 0.07 eV, and adsorption energies by a mean of 0.04 eV (1% of their mean size) and at most 0.11 eV. In one more the two cells' lowest sites were unlike structures, 1.1 eV apart."], "meanings": "An adsorption energy is from the clean slab and the free atom, and is negative where the atom binds. A barrier for hopping is the highest saddle on the lowest route that was found from the adatom's lowest site to a copy of it, less that site's energy. A structure counts as rearranged, and not as a site, if an atom of the slab has left its place, or if the adatom lies over 2 Å below where it would touch the slab from above (by covalent radii). In an exchange the adatom takes a surface atom's place, and that atom becomes the adatom. Its barrier also counts from the lowest site.", "energies_eV": {"barrier for hopping, in the easiest direction": {"r²SCAN+rVV10": 0.134, "PBEsol": 0.101, "RPBE": 0.127}, "barrier for exchange with a surface atom": {"r²SCAN+rVV10": 0.622, "PBEsol": 0.549, "RPBE": 0.552}, "adsorption energy": {"r²SCAN+rVV10": -3.699, "PBEsol": -3.773, "RPBE": -2.879}}, "agreement_between_methods": ["The barrier for hopping spans 0.033 eV among these 3 methods, or 27% of their mean size.", "The adsorption energy spans 0.894 eV among these 3 methods, or 26% of their mean size.", "Of the easiest hop and exchange, the easiest hop is lower in r²SCAN+rVV10, PBEsol and RPBE.", "They agree on the sign of each energy that more than one of them gives."], "rates_per_second": {"about": "At 25, 100, 250 and 400 °C, for crossing one copy of that saddle from the site that its barrier counts from, by transition-state theory with no tunnelling or recrossing. Every method takes r²SCAN+rVV10's prefactors, which treat the adatom alone, on a held slab, as a quantum harmonic oscillator. The prefactors haven't been checked against measurements, and an error of 0.1 eV in a barrier changes a rate 49-fold at 25 °C and 5.6-fold at 400 °C.", "hopping, in the easiest direction": {"prefactor": "1.4e12, 1.4e12, 1.4e12, 1.4e12 (from vibrations of 1.9, 1.9 and 3.1 THz at the site, and 2.5 and 3.2 THz across the saddle)", "note": "The barrier is under 3 kT from 250 °C in r²SCAN+rVV10, PBEsol and RPBE. The motion is then no longer by separate hops, and the rate is only a scale.", "r²SCAN+rVV10": "7.7e9, 2.2e10, 7.2e10, 1.4e11", "PBEsol": "2.8e10, 6.1e10, 1.5e11, 2.5e11", "RPBE": "1.0e10, 2.7e10, 8.4e10, 1.6e11", "fastest_over_slowest": "3.6, 2.8, 2.1, 1.8"}, "exchange with a surface atom": {"prefactor": "1.4e12, 1.4e12, 1.4e12, 1.4e12 (assumed to be that for hopping in the easiest direction, so these rates may be tenfold off or more)", "r²SCAN+rVV10": "4.3e1, 5.6e3, 1.4e6, 3.1e7", "PBEsol": "7.4e2, 5.4e4, 7.3e6, 1.1e8", "RPBE": "6.6e2, 4.9e4, 6.8e6, 1.0e8", "fastest_over_slowest": "17, 9.7, 5, 3.5"}}, "routes_in_r²SCAN+rVV10": {"barrier for hopping, in the easiest direction": "Routes of this height span the whole plane. On the corrected potential one of them has 2 moves, of 1.6 and 1.6 Å, and advances by (-2.8, 0.0) Å.", "barrier for exchange with a surface atom": "On the corrected potential the Al atom that is pushed out ends 2.8 Å from where the adatom was."}, "sites_and_saddles_in_r²SCAN+rVV10": {"lowest site": {"place": "an fcc hollow (above no atom of the second layer)", "nearest_neighbours_A": "3 Al at 2.49", "height_over_the_clean_slab's_outermost_atom_A": 1.81, "most_displaced_atom_of_the_slab": "Al, by 0.12 Å", "adatom's_Hirshfeld_moment_muB": 0.0, "change_in_the_work_function_eV": 0.06, "atoms_around_the_adatom_A": "Au 0.00 0.00 0.00; Al 1.52 -0.87 -1.77; Al 0.00 1.75 -1.77; Al -1.52 -0.87 -1.77; Al 0.00 -3.27 -1.80; Al 2.83 1.64 -1.80; Al -2.83 1.64 -1.80"}, "saddle of the hop": {"energy_over_the_lowest_site_eV": 0.134, "place": "a bridge", "nearest_neighbours_A": "2 Al at 2.43, 1 Al at 2.78", "height_over_the_clean_slab's_outermost_atom_A": 1.74, "most_displaced_atom_of_the_slab": "Al, by 0.23 Å", "adatom's_Hirshfeld_moment_muB": 0.0, "change_in_the_work_function_eV": 0.11, "adatom's_rough_share_of_the_motion_along_the_path": 0.93, "atoms_around_the_adatom_A": "Au 0.00 0.00 0.00; Al 0.87 1.38 -1.80; Al -0.76 -1.44 -1.80; Al -1.98 1.14 -1.58; Al 2.11 -1.22 -1.60; Al -0.65 0.38 -4.00; Al -0.66 3.68 -1.75; Al -3.52 -1.28 -1.75"}, "saddle of the exchange": {"energy_over_the_lowest_site_eV": 0.622, "nearest_neighbours_A": "1 Al at 2.40, 2 Al at 2.46", "height_over_the_clean_slab's_outermost_atom_A": 1.43, "most_displaced_atom_of_the_slab": "Al, by 1.92 Å, with its neighbours 1 Au at 2.40, 2 Al at 2.59 Å", "adatom's_Hirshfeld_moment_muB": 0.0, "change_in_the_work_function_eV": 0.12, "adatom's_rough_share_of_the_motion_along_the_path": 0.49, "atoms_around_the_adatom_A": "Au 0.00 0.00 0.00; Al -2.07 -1.20 0.12; Al 0.40 1.95 -1.45; Al 1.89 -0.64 -1.45; Al -2.42 1.66 -1.35; Al 0.24 -2.93 -1.35; Al -1.07 0.98 -3.71; Al 0.32 -1.43 -3.71; Al 3.22 1.85 -1.48"}, "end of the exchange": {"nearest_neighbours_A": "1 Al at 2.54, 1 Al at 2.56, 1 Al at 2.60, 1 Al at 2.67, 1 Al at 2.70, 1 Al at 2.77, 1 Al at 2.81, 1 Al at 2.97", "height_over_the_clean_slab's_outermost_atom_A": -0.11, "most_displaced_atom_of_the_slab": "Al, by 2.19 Å, with its neighbours 1 Au at 2.54, 1 Al at 2.63, 1 Al at 2.72 Å", "place": "in the place of the atom that it pushed out", "adatom's_Hirshfeld_moment_muB": 0.0, "change_in_the_work_function_eV": 0.09, "atoms_around_the_adatom_A": "Au 0.00 0.00 0.00; Al -1.56 -0.57 1.93; Al 2.55 -0.15 0.09; Al 1.08 2.36 0.09; Al 1.04 -0.99 -2.25; Al -0.39 1.48 -2.23; Al 0.99 -2.58 0.11; Al -1.81 2.14 0.18; Al -1.81 -0.97 -2.14; Al -1.90 -2.62 0.18; Al -3.42 -0.19 0.12; Al 2.46 1.49 -2.23; Al -0.42 -3.41 -2.19; Al -3.23 1.46 -2.19"}, "other site 1": {"energy_over_the_lowest_site_eV": 0.04, "place": "an hcp hollow (above an atom of the second layer)", "nearest_neighbours_A": "3 Al at 2.49", "height_over_the_clean_slab's_outermost_atom_A": 1.85, "most_displaced_atom_of_the_slab": "Al, by 0.10 Å", "adatom's_Hirshfeld_moment_muB": 0.0, "change_in_the_work_function_eV": 0.1, "atoms_around_the_adatom_A": "Au 0.00 0.00 0.00; Al 0.00 -1.72 -1.80; Al -1.49 0.86 -1.81; Al 1.49 0.86 -1.81; Al -2.84 -1.64 -1.85; Al 0.00 3.28 -1.85; Al 2.84 -1.64 -1.85; Al 0.00 0.00 -4.09"}}, "clean_surface": {"work_function_eV": {"r²SCAN+rVV10": 4.14, "PBEsol": 4.09, "RPBE": 3.94}}, "free_atom": {"moment_muB": {"r²SCAN+rVV10": 1.0, "PBEsol": 1.0, "RPBE": 1.0}}, "run_times": ["r²SCAN+rVV10 relaxation of a bulk metal in the DFT code (1 atoms): 7 s on 8 vCPUs (AMD EPYC).", "r²SCAN+rVV10 relaxation of a clean slab (64 atoms): 74 s on 16 vCPUs (AMD EPYC).", "search for sites and paths on the learned potential PET-MAD-S v1.6.0 (65 atoms): 336 s on 8 vCPUs (AMD EPYC).", "r²SCAN+rVV10 single points that steer the search in the DFT code, 4 runs (65 atoms): 46 to 89 s each on 16 vCPUs (AMD EPYC, Intel Xeon).", "search for sites and paths on the learned potential PET-OMAD-S v1.0.0, corrected to the DFT points so far, 5 runs (65 atoms): 110 to 275 s each on 8 vCPUs (AMD EPYC, Intel Xeon).", "r²SCAN+rVV10 points that settle a minimum, and its search for lower states, in the DFT code, 3 runs (65 atoms): 152 to 184 s each on 16 vCPUs (AMD EPYC, AMD EPYC 9755, Intel Xeon 6975P-C).", "r²SCAN+rVV10 points that settle a saddle, and its search for lower states, in the DFT code, 3 runs (65 atoms): 108 to 366 s each on 16 vCPUs (AMD EPYC, AMD EPYC 9755, Intel Xeon 6975P-C).", "r²SCAN+rVV10 single point of a clean slab, with the search for lower states, in the DFT code (64 atoms): 85 s on 16 vCPUs (AMD EPYC).", "r²SCAN+rVV10 states of a free atom in the DFT code (1 atoms): 21 s on 8 vCPUs (AMD EPYC).", "r²SCAN+rVV10 single points for the adatom's vibrations in the DFT code, 2 runs (65 atoms): 106 to 142 s each on 16 vCPUs (AMD EPYC 9755, Intel Xeon).", "PBEsol relaxation of a bulk metal in the DFT code (1 atoms): 5 s on 8 vCPUs (AMD EPYC).", "PBEsol relaxation of a clean slab, 2 runs (64 atoms): 7 to 40 s each on 16 vCPUs (AMD EPYC).", "PBEsol single point of a clean slab, with the search for lower states, in the DFT code (64 atoms): 60 s on 16 vCPUs (AMD EPYC).", "PBEsol states of a free atom in the DFT code (1 atoms): 10 s on 8 vCPUs (AMD EPYC).", "PBEsol points that settle a minimum, and its search for lower states, in the DFT code, 2 runs (65 atoms): 96 to 127 s each on 16 vCPUs (Intel Xeon, Intel Xeon 6975P-C).", "PBEsol points that settle a saddle, and its search for lower states, in the DFT code, 2 runs (65 atoms): 128 to 208 s each on 16 vCPUs (Intel Xeon, Intel Xeon 6975P-C).", "RPBE relaxation of a bulk metal in the DFT code (1 atoms): 6 s on 8 vCPUs (AMD EPYC).", "RPBE relaxation of a clean slab, 2 runs (64 atoms): 7 to 44 s each on 16 vCPUs (AMD EPYC).", "RPBE single point of a clean slab, with the search for lower states, in the DFT code (64 atoms): 57 s on 16 vCPUs (AMD EPYC).", "RPBE states of a free atom in the DFT code (1 atoms): 9 s on 8 vCPUs (AMD EPYC).", "RPBE points that settle a minimum, and its search for lower states, in the DFT code, 2 runs (65 atoms): 125 to 141 s each on 16 vCPUs (Intel Xeon, Intel Xeon 6975P-C).", "RPBE points that settle a saddle, and its search for lower states, in the DFT code, 2 runs (65 atoms): 103 to 161 s each on 16 vCPUs (AMD EPYC, Intel Xeon)."]}